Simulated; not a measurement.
{"formula": "Zr2Rh3Sn2", "space_group": "R3m", "property": "Mössbauer parameters", "of": {"nucleus": "119Sn"}, "method": {"name": "r²SCAN", "program": "dft", "known_error": "In our tests its isomer shifts missed 27 measured ones by 0.12 mm/s on average, and its splittings were typically a quarter off, and too large for tin(II)."}, "notes": ["The parameters are for atoms at rest. Velocities are for the γ ray of 23.87 keV. The splitting has the sign of eQVzz, for the excited level's tabulated quadrupole moment Q of −132 mb (Stone, IAEA, INDC(NDS)-0833, 2021). A site's number counts its element's sites in the structure's order.", "The hyperfine field rests on the calculated magnetic order, leaves out its orbital and dipolar parts, and isn't given as a value. At Sb in Pd₂MnSb it was 15% too large (Phys. Rev. C 13, OSTI 7362589).", "The isomer shift is against CaSnO₃ or SnO₂, from the density at the nucleus by a straight line that is fitted to the measured shifts of 27 sites. How well it ranks similar crystals hasn't been tested.", "Spin–orbit coupling is left out, which can move the gradients at and beside Sn. In our tests it moved some heavy elements' by next to nothing, and Bi's in Bi₂Se₃ by over half.", "The gradients are those of the magnetic state, whose order, uneven filling of the orbitals or slight distortion can give a site a gradient or an asymmetry that the structure's symmetry forbids.", "The remaining notes are on the crystal's structure and ground state.", "The magnetic orders were compared without spin–orbit coupling, which is strong on Rh, and can change which is lowest.", "r²SCAN can give a metal moments that are too large, or that the real one lacks, and can choose the wrong order."], "values": {"sites": {"Sn1": {"isomer_shift_mm_per_s": 1.37, "quadrupole_splitting_mm_per_s": -0.5, "Vzz_1e21_V_per_m2": 6.03, "asymmetry": 0, "Vzz_axis": "along c (towards a neighbouring Rh)", "contact_hyperfine_field_T": null}, "Sn2": {"isomer_shift_mm_per_s": 1.54, "quadrupole_splitting_mm_per_s": 0.2, "Vzz_1e21_V_per_m2": -2.41, "asymmetry": 0, "Vzz_axis": "along c (towards a neighbouring Rh)", "contact_hyperfine_field_T": null}}, "mean_isomer_shift_mm_per_s": 1.45}, "structure": {"cell": {"a": 4.525, "c": 22.132}, "sites": [["Zr", "3a", 0, 0, 0], ["Zr", "3a", 0, 0, 0.4926], ["Rh", "3a", 0, 0, 0.1231], ["Rh", "3a", 0, 0, 0.6196], ["Rh", "3a", 0, 0, 0.8726], ["Sn", "3a", 0, 0, 0.2503], ["Sn", "3a", 0, 0, 0.7438]], "relaxed_in": "r²SCAN", "starting_structure": "a guess, made by putting other elements into another crystal's structure, and relaxing or resizing it with learned potentials"}, "ground_state": {"method": "r²SCAN", "program": "dft", "energy_above_hull_meV_per_atom": 0, "magnetic_order": "ferromagnetic"}, "notes_on_the_results": {"notes": ["At Sn1 the calculation gives a contact hyperfine field of +8.3 T, counted as positive along the crystal's net spin moment.", "At Sn2 the calculation gives a contact hyperfine field of +12.3 T, counted as positive along the crystal's net spin moment.", "By Löwdin's projections, Sn1's valence shell holds 1.31 s and 2.99 p electrons, of which the p orbital along the axis of Vzz holds 0.97 electrons, and the two across it 1.01 each on average; Sn2's valence shell holds 1.36 s and 3.04 p electrons, of which the p orbital along the axis of Vzz holds 1.03 electrons, and the two across it 1.01 each on average. These counts move charge from anions to cations, so they compare only between sites with like neighbours, and to about 0.03 electron. In our tests an imbalance of under 0.2 electron followed the gradient poorly. In a few test crystals an s electron was worth about +3.6 mm/s of shift, and a p electron −0.4."]}, "run_times": {"this_property": ["r²SCAN single point with electric field gradients, 2 runs (7 atoms, spin-polarised): 35 s (1,372 k-points) and 66 s (2,916 k-points) on 16 vCPUs (AMD EPYC).", "r²SCAN single point (7 atoms, 864 k-points, spin-polarised): 37 s on 16 vCPUs (AMD EPYC).", "Together these used 37 vCPU-minutes."]}}